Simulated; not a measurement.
{"formula": "K3MgBr5", "space_group": "I4/mcm", "property": "effective masses", "method": {"name": "r²SCAN+rVV10 without spin–orbit coupling or phonons, as the bare bands' conductivity masses, averaged over each edge's carriers at 300 K", "program": "The DFT code and BoltzTraP2 26.3.1", "known_error": "In our tests against HSE06 with spin–orbit coupling, r²SCAN's mean masses were 8% off for the electrons of 12 semiconductors and 13% off for the holes of nine, which were mostly too light."}, "notes": ["A carrier's mass is the harmonic mean over directions.", "The distance to the next band is the least at one k-point, among the states within 0.1 eV of the edge.", "A density-of-states mass gives the effective density of states at 300 K, and can lie under the conductivity mass where a band isn't parabolic.", "Coordinates of k are in the reciprocal axes of the conventional cell.", "The remaining notes are on the crystal's structure and ground state.", "The gap of a halide in r²SCAN+rVV10 is typically 25 to 35% too narrow, by our tests."], "values": {"electron_mass_mₑ": 0.36, "electron_masses_by_direction_mₑ": {"in the ab plane": 0.37, "along c": 0.35}, "electron_density_of_states_mass_mₑ": 0.36, "effective_density_of_conduction_states_at_300_K_per_cm3": 5.4e+18, "conduction_bottom_at": "Γ", "distance_to_the_next_conduction_band_eV": 1.7, "hole_mass_mₑ": 2.6, "hole_masses_by_direction_mₑ": {"in the ab plane": 2.5, "along c": 2.6}, "hole_density_of_states_mass_mₑ": 2.2, "effective_density_of_valence_states_at_300_K_per_cm3": 8.2e+19, "valence_top_at": "zone-boundary point k = (0, 0, 1)", "distance_to_the_next_valence_band_eV": 0.14}, "structure": {"cell": {"a": 8.71, "c": 15.048}, "sites": [["K", "4a", 0, 0, 0.25], ["K", "8h", 0.1553, 0.6553, 0], ["Mg", "4b", 0, 0.5, 0.25], ["Br", "4c", 0, 0, 0], ["Br", "16l", 0.156, 0.656, 0.3527]], "relaxed_in": "r²SCAN+rVV10", "starting_structure": "a calculated one from the Alexandria database"}, "ground_state": {"method": "r²SCAN+rVV10", "program": "dft", "energy_above_hull_meV_per_atom": 33, "magnetic_order": "none"}, "run_times": {"this_property": ["r²SCAN+rVV10 single point with band energies, 6 runs (18 atoms, 16 k-points): from 8 s (bands at 18 k-points) to 45 s (bands at 320 k-points) on 16 vCPUs (Intel Xeon), summing to 2.7 min.", "BoltzTraP2, band interpolation and Boltzmann transport (18 atoms, 7 bands, 184 irreducible k-points): 4 s on 4 vCPUs (AMD EPYC).", "Together these used 43 vCPU-minutes."]}}